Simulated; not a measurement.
{"formula": "CaRuIrSi2", "space_group": "I-4m2", "property": "electric field gradients and quadrupole couplings", "method": {"name": "r²SCAN", "program": "dft", "known_error": "These runs use's own PAW data, which differ from the ground state's."}, "notes": ["The gradients are for atoms at rest. Vzz is the tensor's principal value of largest size. A coupling is the size of eQVzz/h, for the isotope's tabulated quadrupole moment Q (Stone, IAEA, INDC(NDS)-0833, 2021).", "Spin–orbit coupling is left out, which can move the gradients at and beside Ir. In our tests it moved some heavy elements' by next to nothing, and Bi's in Bi₂Se₃ by over half."], "caution": "Some of these results are doubtful; see the notes after them.", "values": {"sites": {"Ca": {"Vzz_1e21_V_per_m2": -2.96, "asymmetry": 0.0, "isotope": "43Ca", "quadrupole_coupling_size_MHz": 2.92, "highest_NQR_line_MHz": 0.626}, "Ru": {"Vzz_1e21_V_per_m2": 4.58, "asymmetry": 0.0, "isotope": "101Ru", "quadrupole_coupling_size_MHz": 50.9, "highest_NQR_line_MHz": 15.3}, "Ir": {"Vzz_1e21_V_per_m2": 19.3, "asymmetry": 0.0, "Vzz_axis": "along c", "isotope": "191Ir", "quadrupole_coupling_size_MHz": 381, "highest_NQR_line_MHz": 191}, "Si": {"Vzz_1e21_V_per_m2": 1.98, "asymmetry": 0.39}}}, "structure": {"cell": {"a": 4.146, "c": 9.757}, "sites": [["Ca", "2a", 0, 0, 0], ["Ru", "2c", 0, 0.5, 0.25], ["Ir", "2d", 0, 0.5, 0.75], ["Si", "4e", 0, 0, 0.3683]], "relaxed_in": "r²SCAN", "starting_structure": "a calculated one from the Open Quantum Materials Database"}, "ground_state": {"method": "r²SCAN", "program": "dft", "energy_above_hull_meV_per_atom": 0, "magnetic_order": "none"}, "notes_on_the_results": {"notes": ["By Löwdin's projections in the DFT code, Ir's d orbitals hold 8.14 electrons, and dxy + dx²−y² − (dxz + dyz)/2 − dz² is −0.19, with z along the axis of Vzz. These counts move charge from anions to cations, so they compare only between sites with like neighbours, and to about 0.03 electron. A positive imbalance makes Vzz more positive, but uneven p orbitals, which aren't counted, often outweigh it.", "The gradient at Ir is less sure than the known error says.", "At Ca, Ru and Si, a coarser mesh of k-points may change the gradient by up to a quarter, or by 0.04 × 10²¹ V/m² where it is small."]}, "run_times": {"this_property": ["r²SCAN single point with electric field gradients (5 atoms, 4,800 k-points): 82 s on 4 vCPUs (Intel Xeon).", "r²SCAN single point with electric field gradients on a coarser k-mesh as a check (5 atoms, 2,025 k-points): 21 s on 4 vCPUs (Intel Xeon).", "r²SCAN single point (5 atoms, 1,125 k-points): 17 s on 4 vCPUs (AMD EPYC).", "Together these used 8.0 vCPU-minutes."]}}